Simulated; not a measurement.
{"material": "amorphous SiO₂/largely crystalline HfO₂ with an oxide layer of Be, at 10.9×10¹⁴ cations/cm²", "family": "thinner and thicker dipole layers between amorphous silica and largely crystalline hafnia", "design": {"dopant": "Be", "codopant": null, "share": 50, "cations": 12}, "added_cations_1e14_per_cm2": {"Be": 10.88}, "method": "Learned potentials made this structure. NEP89 quenched the two films, and PET-MAD relaxed them, and then, with every mass set to 25 u, melted the middle of the stack at 5000 K, held it at 3200 K for 4.5 ps, cooled it to 1400 K in 9 ps and then to 100 K, and relaxed it. r²SCAN at 500 eV (PAW, Γ point, dipole correction) then relaxed it for up to 12 steps, towards 0.12 eV/Å. Atoms tagged 0 stayed where the potentials put them, and those tagged 2 moved as one body. The undoped stacks' and crystalline oxides' values were calculated beforehand in the DFT code, with the same PAW files. A threshold shift is the vacuum step of a blank, which is the same stack with a layer of HfO₂, less this stack's. The blank's layer has as many cations as this one. What HSE06 adds to the blank is taken from a blank with eight. No cell was tested for whether bonds still join the silica to the hafnia.", "check_against_measurements": "At this dose the method failed its check. With La, Al and Y, mean shifts from the blank were 0.37 V off, where predicting no shift gives 0.29, though the three came out in the measured order. From the stack with no layer, which wasn't the check's zero, they were 0.20 V off. The measured values were interpolated or scaled from other doses, and the other elements and quantities are unchecked at this one. No measured shift was compared for Be.", "limits": "There is no silicon channel, gate metal or fixed charge, and the layer was put at the interface by hand. The potentials have no explicit long-range electrostatics. PET-MAD's energies favour large dipoles more than r²SCAN's do, so it probably exaggerates differences between layers. The slab's free faces can set its gap. The melt's height is fixed by an assumed volume for each oxide, which the added thickness mostly repeats.", "note": "This is one small glass. Its step scatters from glass to glass by 0.6 to 1.2 V, depending on the layer, so only the mean of many is a prediction. A state's shares are as the DFT code divides it among the atoms, and another division would give other shares.", "zero_of_the_shifts": "The blank only adds HfO₂ to HfO₂, which should shift nothing, yet its vacuum step lies 0.41 ± 0.05 V from that of the stack with no layer, for an unknown cause. So the zero of these shifts is unsure by about that much, and those from the blank were mostly more negative than the measured ones. This layer's mean shift is negative from the blank and positive from the stack with no layer, so the calculation doesn't show which way it moves a threshold.", "threshold_shift_of_all_cells_V": {"mean": -0.054, "standard_error": 0.084, "cells": 128, "mean_from_the_stack_with_no_layer": 0.356}, "r2SCAN": {"vacuum_step_hafnia_less_silica_eV": 0.134, "slab_gap_eV": 3.529, "highest_filled_state_shares": {"O": 0.96, "Si": 0.0, "Hf": 0.04, "Be": 0.0}, "lowest_empty_state_shares": {"O": 0.56, "Si": 0.33, "Hf": 0.07, "Be": 0.05}, "threshold_shift_V": -1.89, "largest_force_left_eV_per_angstrom": 0.337, "dopants": {"Be": {"effective_coordination_number": 3.14, "oxygen_bond_angstrom": 1.583, "share_of_its_oxygens_on_Si": 0.54, "share_of_its_oxygens_on_Hf": 0.58}}, "Si_O_Si_bridges": 40, "oxygens_on_one_Si": 16, "O_O_bonds": 0}, "structure_from_the_learned_potentials": {"cell_angstrom": [10.5, 10.5, 28.0], "elements": "O O O O O O O O O Si O O Si Si O Si Si Si O O O O O O O Si O O O O O Si O O O O O O O O O O Si Si Si O Si O O O Si O O O Si Si O O Si Si Si O Si O Si Si O O Si O Si Si O Hf O O Hf Hf Hf O O Hf Hf O O O O Hf O O O O Hf Hf Hf Hf Hf O O O O Hf Hf O O O Hf O Hf O O O Hf Hf O O Hf O O Hf O Hf O O O Hf Hf O O O O O O Hf O O O O O O O O O O Be O O O Be Be O O Be O Be O O Be Be Be O O Be O Be Be O Be", "tags": "011011101101010001010010001001110010000111001101111111010001000001001111211122121221111211221111112221122222122211212222221212211111221222121111111111111111111111111111", "positions_angstrom": [[2.528, 2.356, 7.813], [2.672, 9.669, 9.815], [9.295, 9.92, 11.179], [9.384, 2.866, 5.54], [2.085, 4.29, 11.063], [9.284, 7.227, 14.564], [8.661, 1.552, 12.478], [5.701, 1.542, 8.198], [3.617, 9.91, 12.168], [1.859, 8.25, 9.833], [9.777, 0.232, 5.81], [2.653, 7.324, 10.986], [1.121, 2.605, 8.587], [9.346, 0.076, 12.667], [4.651, 5.591, 5.27], [5.046, 5.304, 8.424], [5.757, 1.38, 6.585], [9.304, 9.037, 9.792], [10.267, 6.33, 7.626], [6.254, 2.693, 13.103], [6.161, 8.542, 7.928], [0.676, 4.146, 8.43], [2.802, 9.693, 14.652], [8.3, 8.687, 6.258], [2.06, 7.514, 8.411], [2.782, 2.344, 6.194], [4.91, 3.488, 15.416], [6.246, 7.569, 5.485], [6.214, 5.723, 7.393], [7.809, 8.235, 9.868], [0.245, 8.277, 10.042], [8.91, 5.123, 11.305], [2.756, 3.814, 5.506], [6.211, 10.37, 6.111], [6.765, 2.165, 10.599], [10.495, 1.789, 7.745], [9.468, 9.701, 8.264], [2.093, 6.323, 6.101], [4.251, 1.66, 5.972], [5.234, 9.127, 10.288], [1.027, 2.144, 10.128], [7.342, 5.021, 11.608], [6.706, 8.83, 6.431], [8.045, 3.649, 6.126], [4.009, 10.196, 10.626], [4.348, 1.278, 10.333], [3.29, 5.213, 6.089], [7.682, 3.606, 15.281], [1.039, 2.53, 12.781], [5.157, 6.69, 9.486], [0.786, 1.696, 14.111], [5.268, 3.911, 9.309], [5.41, 9.14, 14.058], [9.556, 6.217, 12.349], [1.117, 7.121, 7.14], [7.044, 1.61, 12.119], [1.428, 1.684, 5.545], [7.371, 4.934, 5.298], [9.78, 4.975, 8.392], [0.901, 3.262, 11.343], [6.162, 5.963, 5.787], [6.855, 2.518, 6.15], [9.676, 9.382, 6.693], [8.59, 4.231, 7.566], [10.389, 1.69, 6.114], [6.212, 8.158, 9.454], [3.717, 4.89, 7.619], [0.492, 8.458, 6.448], [4.103, 10.045, 13.72], [9.13, 5.544, 9.74], [5.488, 2.285, 9.61], [0.494, 9.182, 17.072], [3.56, 9.174, 22.73], [3.882, 1.858, 15.883], [6.544, 0.095, 12.26], [4.842, 8.275, 17.58], [1.811, 2.773, 22.3], [1.812, 8.022, 22.297], [0.402, 6.021, 14.361], [7.063, 6.733, 22.666], [1.139, 3.383, 18.246], [3.56, 5.358, 21.199], [5.312, 8.021, 22.298], [1.729, 8.107, 17.021], [3.7, 3.645, 13.175], [3.407, 2.298, 17.67], [7.104, 5.469, 19.009], [0.065, 0.108, 21.199], [9.93, 8.68, 18.167], [7.369, 8.48, 15.853], [0.059, 3.923, 22.723], [5.31, 9.488, 20.91], [1.827, 1.54, 18.63], [3.29, 9.466, 17.279], [5.444, 6.603, 18.536], [3.626, 5.083, 14.695], [7.592, 4.621, 17.065], [7.114, 8.01, 18.559], [0.062, 6.734, 22.666], [3.563, 1.483, 22.672], [1.812, 4.237, 20.908], [6.612, 9.612, 17.365], [6.06, 7.191, 14.818], [8.814, 9.492, 20.906], [1.814, 1.511, 20.718], [8.815, 6.763, 20.712], [8.811, 2.771, 22.292], [0.062, 9.175, 22.724], [8.668, 1.309, 18.573], [7.059, 3.922, 22.719], [5.308, 1.509, 20.712], [7.063, 1.482, 22.663], [8.942, 7.037, 18.646], [1.723, 5.196, 18.023], [5.311, 6.76, 20.714], [8.2, 0.423, 16.737], [5.31, 2.772, 22.293], [8.811, 4.24, 20.905], [8.817, 1.512, 20.71], [0.061, 5.357, 21.198], [1.814, 6.759, 20.714], [7.062, 0.106, 21.197], [10.491, 0.692, 19.082], [3.562, 3.924, 22.725], [2.211, 5.701, 13.232], [7.061, 5.357, 21.197], [3.562, 0.106, 21.203], [0.129, 5.83, 19.035], [1.434, 0.061, 17.145], [4.126, 6.942, 14.893], [3.593, 5.608, 18.812], [3.269, 10.418, 18.988], [1.814, 9.486, 20.906], [8.813, 8.024, 22.294], [7.071, 0.205, 19.034], [3.561, 6.732, 22.669], [0.062, 1.482, 22.669], [5.309, 4.238, 20.903], [4.52, 5.578, 11.738], [7.062, 9.173, 22.723], [8.283, 3.102, 18.073], [1.92, 5.338, 15.929], [8.978, 5.934, 16.982], [10.114, 9.478, 15.71], [3.174, 4.636, 12.079], [1.195, 7.95, 13.366], [4.405, 1.129, 13.922], [9.838, 1.759, 14.954], [6.365, 3.769, 14.425], [1.427, 9.332, 13.916], [10.108, 4.318, 14.491], [7.163, 7.722, 13.093], [2.088, 7.094, 12.506], [5.964, 5.276, 13.914], [6.0, 5.265, 12.301], [4.859, 0.144, 16.548], [0.448, 0.148, 13.344], [8.825, 8.614, 15.087], [6.795, 9.347, 13.179], [8.577, 7.081, 13.183], [8.512, 9.846, 13.885], [2.009, 1.89, 15.108], [9.131, 3.229, 14.851], [9.872, 3.816, 11.376], [4.688, 2.499, 13.263], [4.081, 6.604, 10.77], [6.012, 5.924, 16.649], [9.187, 0.356, 15.532]]}, "structure_after_r2SCAN": {"cell_angstrom": [10.5, 10.5, 28.0], "elements": "O O O O O O O O O Si O O Si Si O Si Si Si O O O O O O O Si O O O O O Si O O O O O O O O O O Si Si Si O Si O O O Si O O O Si Si O O Si Si Si O Si O Si Si O O Si O Si Si O Hf O O Hf Hf Hf O O Hf Hf O O O O Hf O O O O Hf Hf Hf Hf Hf O O O O Hf Hf O O O Hf O Hf O O O Hf Hf O O Hf O O Hf O Hf O O O Hf Hf O O O O O O Hf O O O O O O O O O O Be O O O Be Be O O Be O Be O O Be Be Be O O Be O Be Be O Be", "tags": "011011101101010001010010001001110010000111001101111111010001000001001111211122121221111211221111112221122222122211212222221212211111221222121111111111111111111111111111", "positions_angstrom": [[2.528, 2.356, 7.813], [2.675, 9.697, 9.77], [9.283, 10.038, 11.068], [9.384, 2.866, 5.54], [2.145, 4.202, 11.094], [9.211, 7.44, 14.417], [8.57, 1.646, 12.396], [5.701, 1.542, 8.198], [3.556, 9.98, 12.136], [1.886, 8.258, 9.845], [9.777, 0.232, 5.81], [2.73, 7.376, 10.986], [1.121, 2.605, 8.587], [9.241, 0.161, 12.564], [4.651, 5.591, 5.27], [5.046, 5.304, 8.424], [5.757, 1.38, 6.585], [9.318, 9.044, 9.778], [10.267, 6.33, 7.626], [6.112, 2.835, 12.948], [6.161, 8.542, 7.928], [0.676, 4.146, 8.43], [2.681, 9.837, 14.588], [8.3, 8.687, 6.258], [2.06, 7.514, 8.411], [2.782, 2.344, 6.194], [5.078, 3.704, 15.549], [6.246, 7.569, 5.485], [6.214, 5.723, 7.393], [7.815, 8.251, 9.863], [0.265, 8.3, 10.055], [8.874, 5.167, 11.262], [2.756, 3.814, 5.506], [6.211, 10.37, 6.111], [6.784, 2.251, 10.495], [10.495, 1.789, 7.745], [9.468, 9.701, 8.264], [2.093, 6.323, 6.101], [4.251, 1.66, 5.972], [5.224, 9.16, 10.263], [0.992, 2.144, 10.12], [7.312, 5.027, 11.551], [6.706, 8.83, 6.431], [8.045, 3.649, 6.126], [4.0, 10.228, 10.604], [4.329, 1.318, 10.308], [3.29, 5.213, 6.089], [7.596, 3.688, 15.11], [0.951, 2.533, 12.76], [5.169, 6.69, 9.486], [0.623, 1.76, 14.104], [5.247, 3.92, 9.281], [5.367, 9.426, 14.042], [9.465, 6.326, 12.261], [1.117, 7.121, 7.14], [6.968, 1.73, 12.026], [1.428, 1.684, 5.545], [7.371, 4.934, 5.298], [9.78, 4.975, 8.392], [0.886, 3.268, 11.332], [6.162, 5.963, 5.787], [6.855, 2.518, 6.15], [9.676, 9.382, 6.693], [8.59, 4.231, 7.566], [10.389, 1.69, 6.114], [6.213, 8.176, 9.462], [3.717, 4.89, 7.619], [0.492, 8.458, 6.448], [4.005, 10.231, 13.685], [9.095, 5.58, 9.7], [5.463, 2.312, 9.58], [0.015, 9.334, 16.954], [2.935, 9.43, 22.397], [3.729, 2.222, 15.803], [6.386, 0.25, 12.124], [4.314, 8.555, 17.189], [1.186, 3.029, 21.967], [1.187, 8.278, 21.964], [0.315, 6.195, 14.133], [6.438, 6.989, 22.333], [0.635, 3.624, 17.825], [2.936, 5.614, 20.866], [4.687, 8.277, 21.965], [1.286, 8.315, 16.834], [3.612, 3.797, 13.458], [2.994, 2.637, 17.49], [6.381, 5.699, 18.652], [-0.56, 0.365, 20.866], [9.412, 8.757, 17.964], [7.131, 8.625, 15.694], [-0.566, 4.18, 22.39], [4.685, 9.745, 20.577], [1.298, 1.801, 18.31], [2.81, 9.792, 16.935], [4.808, 6.918, 18.276], [3.607, 5.414, 14.776], [6.717, 4.658, 16.73], [6.502, 8.242, 18.302], [-0.563, 6.99, 22.333], [2.938, 1.74, 22.339], [1.187, 4.494, 20.575], [6.169, 9.833, 17.07], [5.898, 7.404, 14.558], [8.189, 9.748, 20.573], [1.189, 1.767, 20.385], [8.19, 7.019, 20.379], [8.186, 3.027, 21.96], [-0.563, 9.432, 22.391], [8.073, 1.614, 18.304], [6.434, 4.178, 22.386], [4.683, 1.766, 20.379], [6.438, 1.738, 22.33], [8.271, 7.138, 18.259], [1.194, 5.458, 17.789], [4.686, 7.016, 20.381], [7.726, 0.708, 16.465], [4.685, 3.028, 21.96], [8.186, 4.497, 20.572], [8.192, 1.769, 20.377], [-0.564, 5.613, 20.865], [1.189, 7.016, 20.381], [6.437, 0.362, 20.864], [9.908, 0.992, 18.732], [2.937, 4.181, 22.392], [2.131, 5.763, 13.132], [6.436, 5.614, 20.864], [2.937, 0.363, 20.87], [-0.536, 5.994, 18.639], [0.903, 0.243, 16.956], [3.972, 7.22, 14.052], [3.014, 5.861, 18.588], [2.752, 10.726, 18.676], [1.189, 9.742, 20.573], [8.188, 8.28, 21.961], [6.512, 0.442, 18.707], [2.936, 6.989, 22.336], [-0.563, 1.739, 22.336], [4.684, 4.495, 20.57], [4.483, 5.488, 11.689], [6.437, 9.43, 22.39], [7.56, 3.396, 17.917], [1.784, 5.677, 15.786], [7.98, 6.122, 16.575], [9.669, 9.712, 15.607], [3.069, 4.712, 12.206], [1.223, 8.08, 13.244], [4.22, 1.321, 13.83], [9.67, 1.911, 14.899], [6.356, 3.866, 14.23], [1.363, 9.464, 13.764], [10.064, 4.485, 14.44], [7.029, 7.838, 12.91], [2.361, 7.252, 12.643], [5.97, 5.404, 13.84], [5.961, 5.275, 12.237], [4.503, 0.474, 16.39], [0.288, 0.209, 13.326], [8.576, 8.777, 14.934], [6.743, 9.552, 13.065], [8.476, 7.223, 13.072], [8.291, 9.886, 13.625], [1.836, 1.914, 15.098], [9.061, 3.44, 14.831], [9.886, 3.9, 11.341], [4.566, 2.641, 13.182], [4.08, 6.562, 10.762], [5.074, 6.156, 16.276], [8.915, 0.617, 15.512]]}, "run_times": ["melt and quench of 2 cells with the learned potential PET-MAD, 64 runs (168 atoms): 2,757 to 4,748 s each on 4 vCPUs (AMD EPYC, Intel Xeon).", "r²SCAN relaxation, 128 runs (168 atoms): 110 to 756 s each on 16 vCPUs (AMD EPYC, Intel Xeon).", "HSE06 single point, 4 runs (168 atoms): 396 to 638 s each on 16 vCPUs (AMD EPYC, Intel Xeon)."]}